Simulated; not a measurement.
{"reaction": "WO2F2 + NH3 → WO2F(NH2) + HF", "what": "Exchange of F in difluorodioxotungsten with NH3, in the gas", "ligands": {"NH2": "amido"}, "about": "Each species is calculated as one uncharged molecule in vacuum, in its lowest form found, whatever its form in a real solid, liquid or vapour. Molecules are chosen to fill series, and some have never been made.", "series": ["Exchange of X in WO2X2 with NH3, in the gas", "Exchange of F in WO2F2 with a co-reactant, in the gas"], "method": {"program": "The DFT code, in Gaussian basis sets, with all electrons and scalar relativity (X2C).", "structures": "Shapes, conformers and spins were searched with the learned potential OrbMol-v2. The lowest few of each spin were then relaxed in PBE0-D3(BJ), which also gave the harmonic vibrations. That used x2c-TZVPPall on C and H, and the energies' basis on other atoms.", "energies": "Single points on those structures, each with a search for lower electronic states, in x2c-TZVPPall (quadruple zeta from K on) with added diffuse functions, and with no counterpoise correction. Open shells are unrestricted, and so is a singlet where that lowers it. Each species has the spin that is lowest in ωB97M-V, which is the main method. ωB97M(2) is a double hybrid.", "CCSD(T)": "On restricted Hartree–Fock orbitals, in x2c-TZVPPall, plus MP2's change on going to x2c-QZVPPall with added diffuse functions. Hf to Hg instead have cc-pwCVTZ-PP and cc-pwCVQZ-PP, with core potentials. The valence is correlated, with any shells just under it, and the rest is frozen. It isn't extrapolated to a complete basis.", "thermal_terms": "An ideal gas at 1 bar, of rigid rotors with PBE0-D3(BJ)'s unscaled harmonic vibrations. The entropy of modes under about 100 cm⁻¹ is damped by Grimme's formula. Only one conformer counts, so entropies and free energies of floppy molecules are rough. All the methods share these terms, and the spin–orbit shift.", "charges_and_bond_orders": "Intrinsic charges and spin populations come from the DFT code's own form of intrinsic atomic orbitals, and bond orders are Wiberg–Mayer indices in similar orbitals.", "spin_orbit_coupling": "Its shift is that of self-consistent two-component PBE0, in a triple-zeta basis with spin–orbit core potentials on heavy atoms. A light degenerate radical has its first-order lowering instead, and a free F, Cl or Br atom has its hydride's shift plus that lowering (an atom's from the DFT code's built-in PBE atom)."}, "check_against_measurements": "This reaction counts as unchecked, as the check had too few cases like it. On 30 measured exchange enthalpies (nearly all the mean, per ligand, of replacing all of a centre's halides, methyls or hydrides with HF or water), ωB97M-V is off by a mean of 5 kJ/mol (11%), and passes the marks that were set beforehand.", "check_of_the_search": "Of 139 random reactions that were searched again, with 2.5 times the effort and other random starts, 0 of 263 species and 2 of 32 saddles came out over 4 kJ/mol lower. The largest fall in a barrier was 41 kJ/mol (13%). The reaction enthalpies moved by a mean of 0.1 kJ/mol (0.04%). That leaves out 1 whose repeat hadn't ended.", "products_less_reactants": {"enthalpy_at_298_K_kJ_per_mol": {"ωB97M-V": 31.8, "PBE0-D3(BJ)": 28.0, "r²SCAN-D4": 38.9, "ωB97M(2)": 31.5, "CCSD(T)": 29.9}, "agreement": "The 5 values agree on its sign. They span 11 kJ/mol, or 35% of ωB97M-V's.", "its_parts_kJ_per_mol": {"ωB97M-V electronic energy": 36.1, "spin–orbit shift": -0.7, "PBE0-D3(BJ) zero-point energy": -4.2, "heating to 298 K": 0.6}, "PBE0-D3(BJ)_entropy_at_298_K_J_per_mol_K": -3, "ωB97M-V_Gibbs_energy_at_1_bar_kJ_per_mol": {"298 K": 33, "500 K": 33, "700 K": 32}, "D3(BJ)_dispersion's_part_of_PBE0's_value_kJ_per_mol": -3.2}, "barrier": {"path": "One step, in the reactant's spin, in which one molecule of the co-reactant binds to the centre, and passes a hydrogen to the leaving ligand's donor atom. No other mechanism was searched, and one may be faster. Any complex of the two reactants isn't calculated here. Where a Lewis acid meets a base such as NH3 or H2O, the barrier from their complex can be higher by 100 kJ/mol or more.", "search": "It's the lowest found in 16 tries with the learned potential OrbMol-v2, refined in PBE0-D3(BJ). It was followed downhill to both sides in PBE0-D3(BJ) too.", "check_against_measurements": "This kind of step is unchecked, as the check had no such case. A check on 9 measured activation energies (of β-hydride elimination from alkyls of B, Al and Ga, and of the decay of SiH4, Si2H6 and GeH4) missed its marks, as only 5 gave a saddle in PBE0. With ωB97M-V added for such saddles, 9 of the same cases give one, and ωB97M-V is off by a mean of 10 kJ/mol (6.3%), and most on Si2H6, whose saddle lies under its products. Its changes between like molecules are 83% off, and too few are clear for a verdict.", "notes": ["In enthalpy the saddle lies below the separate products, so parting those takes more than this barrier."], "from_the_separate_reactants_to_the_saddle_without_tunnelling": {"enthalpy_at_298_K_kJ_per_mol": {"ωB97M-V": 31.8, "PBE0-D3(BJ)": 26.4, "r²SCAN-D4": 28.7, "ωB97M(2)": 29.0, "CCSD(T)": 31.1}, "agreement": "The 5 values agree on its sign. They span 5 kJ/mol, or 17% of ωB97M-V's.", "its_parts_kJ_per_mol": {"ωB97M-V electronic energy": 35.0, "spin–orbit shift": -0.2, "PBE0-D3(BJ) zero-point energy": 2.0, "heating to 298 K": -5.0}, "PBE0-D3(BJ)_entropy_at_298_K_J_per_mol_K": -146, "ωB97M-V_Gibbs_energy_at_1_bar_kJ_per_mol": {"298 K": 75, "500 K": 105, "700 K": 135}, "D3(BJ)_dispersion's_part_of_PBE0's_value_kJ_per_mol": -7.8}, "saddle_in_PBE0-D3(BJ)": {"imaginary_wavenumber_cm⁻¹": 156, "breaking": [{"bond": "N–H", "length_Å": 1.504, "order": 0.29}, {"bond": "W–F", "length_Å": 2.415, "order": 0.15}], "forming": [{"bond": "F–H", "length_Å": 1.01, "order": 0.51}, {"bond": "W–N", "length_Å": 2.041, "order": 0.73}], "moving_hydrogen's_intrinsic_charge_e": 0.42, "centre's_intrinsic_charge_e": 1.97, "atoms_Å": "W 0.000 0.000 0.000; O 0.821 -1.391 0.488; O 0.950 0.722 -1.197; F -0.010 1.279 1.342; F -2.104 -0.297 1.148; N -1.560 -0.681 -1.126; H -2.288 -0.522 0.181; H -1.521 -1.663 -1.370; H -1.776 -0.155 -1.962"}}, "rates": {"method": "Transition-state theory for this one path, with no tunnelling or recrossing, for a free precursor molecule in 100 Pa of the co-reactant. It's capped where the step or its reverse would outrun the collisions of hard spheres 5 Å across. Where the two bind by over about 90 kJ/mol, most of the precursor can be held as their complex, and reacts more slowly than this. It's the forward rate alone, in the high-pressure limit, so a small molecule at a reactor's pressure can be far slower, and a surface far faster. The rates aren't checked against measurements, and an error of 10 kJ/mol changes one 8-fold at 300 °C. The methods share their entropies, whose error can be tenfold too, and isn't in the spread.", "200 °C": {"log10_of_the_rate_per_s": {"ωB97M-V": -1.2, "PBE0-D3(BJ)": -0.6, "r²SCAN-D4": -0.9, "ωB97M(2)": -0.9, "CCSD(T)": -1.1}, "spread_across_methods_in_powers_of_ten": 0.6, "in_ωB97M-V": {"set_by": "the saddle", "ΔH_kJ_per_mol": 32, "log10_of_the_prefactor_of_exp(−ΔH/RT)_per_s": 2.3}}, "300 °C": {"log10_of_the_rate_per_s": {"ωB97M-V": -0.5, "PBE0-D3(BJ)": 0.0, "r²SCAN-D4": -0.2, "ωB97M(2)": -0.3, "CCSD(T)": -0.5}, "spread_across_methods_in_powers_of_ten": 0.5, "in_ωB97M-V": {"set_by": "the saddle", "ΔH_kJ_per_mol": 33, "log10_of_the_prefactor_of_exp(−ΔH/RT)_per_s": 2.4}}, "400 °C": {"log10_of_the_rate_per_s": {"ωB97M-V": 0.0, "PBE0-D3(BJ)": 0.4, "r²SCAN-D4": 0.2, "ωB97M(2)": 0.2, "CCSD(T)": 0.0}, "spread_across_methods_in_powers_of_ten": 0.4, "in_ωB97M-V": {"set_by": "the saddle", "ΔH_kJ_per_mol": 33, "log10_of_the_prefactor_of_exp(−ΔH/RT)_per_s": 2.5}}}, "species": [{"species": "WO2F2", "name": "difluorodioxotungsten", "formula": "F2O2W", "spin": "singlet", "starts_relaxed": {"by the learned potential": 16, "by DFT, until clearly higher": 3}, "in_PBE0-D3(BJ)": {"bonds_to_the_centre": [{"ligand": "O", "count": 2, "distances_Å": {"W–O": 1.687}, "bond_order": 1.84, "relaxed_force_constant_N_per_m": 952, "ligand's_intrinsic_charge_e": -0.57}, {"ligand": "F", "count": 2, "distances_Å": {"W–F": 1.842}, "bond_order": 0.74, "relaxed_force_constant_N_per_m": 507, "ligand's_intrinsic_charge_e": -0.47}], "angles_degrees": {"F–W–F": [113], "F–W–O": [109], "O–W–O": [107]}, "centre's_charge_e": {"intrinsic": 2.09, "Bader": 3.02}, "dipole_moment_D": 1.71, "highest_filled_level_eV": -9.81, "orbital_gap_eV": 7.22, "zero_point_energy_kJ_per_mol": 29.1, "entropy_at_298_K_J_per_mol_K": 321, "strongest_harmonic_infrared_bands_[cm⁻¹,km/mol]": [[233, 10], [268, 20], [718, 224], [1035, 211], [1083, 61]], "atoms_Å": "W 0.000 0.000 0.000; O 0.428 -1.630 -0.074; O 0.058 0.594 -1.578; F 1.231 0.903 1.031; F -1.722 0.146 0.640"}}, {"species": "NH3", "name": "ammonia", "formula": "H3N", "smiles": "N", "spin": "singlet"}, {"species": "WO2F(NH2)", "name": "amidofluorodioxotungsten", "formula": "H2FNO2W", "spin": "singlet", "starts_relaxed": {"by the learned potential": 24, "by DFT, until clearly higher": 3}, "in_PBE0-D3(BJ)": {"bonds_to_the_centre": [{"ligand": "O", "count": 2, "distances_Å": {"W–O": 1.697}, "bond_order": 1.79, "relaxed_force_constant_N_per_m": 908, "ligand's_intrinsic_charge_e": -0.61}, {"ligand": "F", "count": 1, "distances_Å": {"W–F": 1.857}, "bond_order": 0.7, "relaxed_force_constant_N_per_m": 472, "ligand's_intrinsic_charge_e": -0.5}, {"ligand": "NH2", "count": 1, "distances_Å": {"W–N": 1.921}, "bond_order": 1.05, "relaxed_force_constant_N_per_m": 445, "ligand's_intrinsic_charge_e": -0.24}], "angles_degrees": {"F–W–N": [111], "F–W–O": [110], "N–W–O": [108], "O–W–O": [110]}, "centre's_charge_e": {"intrinsic": 1.95, "Bader": 2.91}, "dipole_moment_D": 4.11, "highest_filled_level_eV": -9.11, "orbital_gap_eV": 7.43, "zero_point_energy_kJ_per_mol": 90.7, "entropy_at_298_K_J_per_mol_K": 337, "strongest_harmonic_infrared_bands_[cm⁻¹,km/mol]": [[504, 164], [692, 134], [736, 76], [1018, 228], [3584, 106]], "atoms_Å": "W 0.000 0.000 0.000; O -0.404 -1.132 -1.198; O 0.333 1.508 -0.703; F -1.395 0.161 1.215; N 1.604 -0.610 0.863; H 2.347 0.008 1.153; H 1.905 -1.573 0.857"}}, {"species": "HF", "name": "hydrogen fluoride", "formula": "HF", "smiles": "F", "spin": "singlet"}], "run_times": ["search over shapes, conformers and spins, with the learned potential OrbMol-v2, 4 runs (2 to 7 atoms): 10 to 24 s each on 4 vCPUs (AMD EPYC).", "PBE0-D3(BJ) relaxations and vibrations, in the DFT code, 4 runs (2 to 7 atoms): 4 to 305 s each on 4 vCPUs (AMD EPYC).", "single points in four functionals, with PBE0's charges and bond orders, in the DFT code, 5 runs (2 to 9 atoms): 9 to 75 s each on 4 vCPUs (AMD EPYC).", "PBE0 single points without and with spin–orbit coupling, in the DFT code, 5 runs (2 to 9 atoms): 3 to 8 s each on 4 vCPUs (AMD EPYC).", "CCSD(T) in a triple-zeta basis, and MP2 in a quadruple-zeta one, in the DFT code (5 atoms): 28 s on 8 vCPUs (AMD EPYC).", "CCSD(T) in a triple-zeta basis, and MP2 in a quadruple-zeta one, in the DFT code, 2 runs (2 to 4 atoms): 3 s each on 4 vCPUs (AMD EPYC).", "CCSD(T) in a triple-zeta basis, and MP2 in a quadruple-zeta one, in the DFT code, 2 runs (7 to 9 atoms): 23 to 54 s each on 16 vCPUs (AMD EPYC).", "search for the saddle point, with the learned potential OrbMol-v2 (9 atoms): 66 s on 4 vCPUs (AMD EPYC).", "PBE0-D3(BJ) saddle search and vibrations, in the DFT code (9 atoms): 617 s on 4 vCPUs (AMD EPYC)."]}